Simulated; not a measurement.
{"formula": "KCuCrSe2S", "space_group": "P2_1/m", "property": "magnetic ground state among collinear orders", "method": {"name": "r²SCAN", "program": "dft", "known_error": "On metals of V to Ni other than oxides and halides in our tests, it told rightly whether a magnet has a net moment or is an antiferromagnet in 82 of 96, made strong magnets' net moments 14% too large on average, and gave moments to 13 of 22 that have no magnetic order. Its competing phases and elements may have used any of our builds. Put on one zero, their energies agreed within 0.13 meV per atom in nine of ten, but about one magnetic run in fifty ended in another state."}, "notes": ["The moments are spins alone, and a site's is that within a sphere whose radius is about 0.4 of its atom's shortest bond.", "A label such as Se1 counts that element's sites, in the structure's order.", "The polarisation is averaged over about 0.1 eV.", "Moments that are too large can reverse the polarisation's sign, as they do in iron.", "In our tests r²SCAN made most magnetic metals' net moments too large, a few by over half. A weak moment can be several times too large, and even a large one may not be real.", "Without a U, r²SCAN can turn an insulating sulfide or selenide with moments into a metal, as r²SCAN did GaV₄S₈ in our tests, though most such metals had no gap in HSE06 either."], "caution": "Some of these results are doubtful; see the notes after them.", "structure": {"cell": {"a": 8.271, "b": 3.672, "c": 9.478, "beta": 113.53}, "sites": [["K", "2e", 0.2545, 0.25, 0.247], ["Cu", "2e", 0.4209, 0.25, 0.8974], ["Cr", "2e", 0.8302, 0.25, 0.3568], ["Se", "2e", 0.3812, 0.25, 0.6369], ["Se", "2e", 0.7396, 0.25, 0.057], ["S", "2e", 0.972, 0.25, 0.6304]], "relaxed_in": "r²SCAN", "starting_structure": "a calculated one from the Open Quantum Materials Database"}, "values": {"magnetic_order": "ferromagnetic", "kind_of_order_is_decided_in_this_method": false, "net_moment_μB_per_formula_unit": 2.43, "magnetisation_T": 0.21, "site_moments_μB": {"Cu": -0.12, "Cr": 2.72, "Se1": -0.11, "Se2": -0.11, "S": -0.12}, "spin_polarisation_at_fermi_level_percent": 21, "list_of_orders": [{"order": "parallel spins", "energy_meV_per_magnetic_atom": 0}, {"order": "spins opposed in none of the Cr–Cr pairs at 3.54 Å, none at 7.03 Å and all at 7.24 Å", "energy_meV_per_magnetic_atom": 1.0}, {"order": "spins opposed in all of the Cr–Cr pairs at 3.54 Å, none at 7.03 Å and none at 7.24 Å", "energy_meV_per_magnetic_atom": 34}, {"order": "spins opposed in all of the Cr–Cr pairs at 3.54 Å, none at 7.03 Å and all at 7.24 Å", "energy_meV_per_magnetic_atom": 34}]}, "ground_state": {"method": "r²SCAN", "program": "dft", "energy_above_hull_meV_per_atom": 18}, "notes_on_the_results": {"notes": ["By their coarse meshes of k-points, the list's energies can be several meV off.", "The magnetic order is undecided, since the lowest states are too close to rank with confidence. One of them has opposed spins and no net moment, and the values are for another.", "This is the lowest state found from 11 collinear starts. The list's distances and energies, per Cr, are from rougher runs with fewer k-points, on the structure relaxed from parallel spins. With the full k-points, and relaxed only where that promised a gain, the best other state lies 1.0 meV per Cr higher. The list leaves out further states, from +36 up."]}}